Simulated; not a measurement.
{"formula": "Ca4Pt3Ge", "space_group": "Pmm2", "property": "electric field gradients and quadrupole couplings", "method": {"name": "r²SCAN", "program": "dft", "known_error": "These runs use's own PAW data, which differ from the ground state's."}, "notes": ["The gradients are for atoms at rest. Vzz is the tensor's principal value of largest size. A coupling is the size of eQVzz/h, for the isotope's tabulated quadrupole moment Q (Stone, IAEA, INDC(NDS)-0833, 2021). A site's number counts its element's sites in the structure's order.", "Spin–orbit coupling is left out, which can move the gradients at and beside Pt. In our tests it moved some heavy elements' by next to nothing, and Bi's in Bi₂Se₃ by over half."], "caution": "Some of these results are doubtful; see the notes after them.", "values": {"sites": {"Ca1": {"Vzz_1e21_V_per_m2": -2.23, "asymmetry": 0.5, "isotope": "43Ca", "quadrupole_coupling_size_MHz": 2.2, "highest_NQR_line_MHz": 0.459}, "Ca2": {"Vzz_1e21_V_per_m2": 1.92, "asymmetry": 0.69, "isotope": "43Ca", "quadrupole_coupling_size_MHz": 1.9, "highest_NQR_line_MHz": 0.386}, "Ca3": {"Vzz_1e21_V_per_m2": -1.6, "asymmetry": 0.62, "isotope": "43Ca", "quadrupole_coupling_size_MHz": 1.57, "highest_NQR_line_MHz": 0.324}, "Ca4": {"Vzz_1e21_V_per_m2": -1.72, "asymmetry": 0.97, "isotope": "43Ca", "quadrupole_coupling_size_MHz": 1.69, "highest_NQR_line_MHz": 0.326}, "Pt1": {"Vzz_1e21_V_per_m2": 15.9, "asymmetry": 0.38, "Vzz_axis": "along a"}, "Pt2": {"Vzz_1e21_V_per_m2": 15.4, "asymmetry": 0.73, "Vzz_axis": "along a"}, "Pt3": {"Vzz_1e21_V_per_m2": -40.4, "asymmetry": 0.4, "Vzz_axis": "along b"}, "Ge": {"Vzz_1e21_V_per_m2": 5.73, "asymmetry": 0.67, "isotope": "73Ge", "quadrupole_coupling_size_MHz": 27.2, "highest_NQR_line_MHz": 4.36}}}, "structure": {"cell": {"a": 4.098, "b": 4.391, "c": 10.598}, "sites": [["Ca", "1a", 0, 0, 0], ["Ca", "1b", 0, 0.5, 0.2998], ["Ca", "1c", 0.5, 0, 0.509], ["Ca", "1d", 0.5, 0.5, 0.7805], ["Pt", "1a", 0, 0, 0.7252], ["Pt", "1b", 0, 0.5, 0.5705], ["Pt", "1c", 0.5, 0, 0.1994], ["Ge", "1d", 0.5, 0.5, 0.0934]], "relaxed_in": "r²SCAN", "starting_structure": "a calculated one from the Alexandria database"}, "ground_state": {"method": "r²SCAN", "program": "dft", "energy_above_hull_meV_per_atom": 74, "magnetic_order": "none"}, "notes_on_the_results": {"notes": ["By Löwdin's projections in the DFT code, Pt1's d orbitals hold 9.23 electrons, and dxy + dx²−y² − (dxz + dyz)/2 − dz² is −0.05, with z along the axis of Vzz; Pt2's d orbitals hold 9.23 electrons, and dxy + dx²−y² − (dxz + dyz)/2 − dz² is −0.04, with z along the axis of Vzz; Pt3's d orbitals hold 9.14 electrons, and dxy + dx²−y² − (dxz + dyz)/2 − dz² is +0.17, with z along the axis of Vzz. These counts move charge from anions to cations, so they compare only between sites with like neighbours, and to about 0.03 electron. A positive imbalance makes Vzz more positive, but uneven p orbitals, which aren't counted, often outweigh it.", "The gradient at Pt1, Pt2 and Pt3 is what is left of large parts that cancel.", "At Ca1, Ca2, Ca3, Ca4 and Ge, a coarser mesh of k-points may change the gradient by up to a quarter, or by 0.04 × 10²¹ V/m² where it is small.", "We haven't compared a gradient at Pt1, Pt2 and Pt3 with measurement, so the known error doesn't cover it.", "Where the asymmetry is near 1, Vzz's sign and axis say little."]}, "run_times": {"this_property": ["r²SCAN single point with electric field gradients (8 atoms, 2,100 k-points): 6.1 min on 4 vCPUs (Intel Xeon).", "r²SCAN single point with electric field gradients on a coarser k-mesh as a check (8 atoms, 960 k-points): 2.5 min on 4 vCPUs (Intel Xeon).", "r²SCAN single point (8 atoms, 432 k-points): 49 s on 4 vCPUs (AMD EPYC).", "Together these used 38 vCPU-minutes."]}}